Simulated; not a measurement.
{"formula": "Sc3InB4", "space_group": "Pmmm", "property": "optical response and colour of a metal", "method": {"name": "r²SCAN", "program": "dft", "known_error": "In our tests on 21 metals, its reflectance near 633 nm missed the measured one by 4 percentage points in the median, but by 19 to 28 in copper, TiN and AuAl₂, and in an earlier test by 38 in VN."}, "notes": ["The spectrum is that of independent particles, without local fields or spin–orbit coupling. The free electrons' damping isn't calculated, but taken as 0.1 eV. The transitions between bands are smeared by 0.1 eV, and their lifetimes, which would smooth peaks and dips, are left out.", "A reflectance is a flat surface's at normal incidence, and the colour is that of its mirror reflection in daylight. They and ε are means over polarisations. The film is free-standing and has that mean ε, and the sunlight is AM1.5G. The sphere is far smaller than the wavelength, and a value for a range is a mean over photon energy. The dip is the lowest clear local minimum from 390 to 750 nm, and its place is only rough.", "The lowest plasmon is taken as the first energy at which ε₁ rises through zero with an ε₂ under 2, or under 5 if that zero is sharp. The strongest peak of energy loss can lie far higher. Over 8 eV ε₁ often grazes zero, so the plasmon can be many eV wide, and another zero could have counted. Its energy hasn't been tested against measurement."], "values": {"unscreened_plasma_energy_of_free_electrons_eV": 4.05, "least_unscreened_plasma_energy_over_polarisations_eV": 3.44, "polarisation_of_plasmon_and_onset": "along a", "lowest_plasmon_eV": 17.84, "interband_onset_eV": null, "reflectance_percent": {"450 nm": 42, "550 nm": 42, "633 nm": 44, "650 nm": 45}, "permittivity_at_633_nm": {"ε1": 3.2, "ε2": 14}, "dip_in_reflectance": {"wavelength_nm": 420, "reflectance_percent": 40}, "interband_ε2": {"0.5 eV": 31, "0.75 eV": 28, "1 eV": 17, "1.25 eV": 13, "1.5 eV": 16, "2 eV": 14, "3 eV": 11, "5 eV": 8.8}, "colour_CIELAB": {"L*": 72, "a*": -2, "b*": 1, "C*": 2}, "sunlight_absorbed_by_an_opaque_piece_percent": 51, "daylight_through_a_10_nm_film_percent": 32, "width_of_hyperbolic_range_eV": 0.0, "absorption_of_a_small_sphere_in_water_um2_per_um3": {"400 to 700 nm": 15, "700 to 1350 nm": 8.2}, "mean_interband_ε2_from_800_to_2500_nm": 20}, "structure": {"cell": {"a": 3.17, "b": 3.57, "c": 9.108}, "sites": [["Sc", "1a", 0, 0, 0], ["Sc", "2s", 0.5, 0, 0.2936], ["In", "1g", 0, 0.5, 0.5], ["B", "2r", 0, 0.5, 0.1915], ["B", "2t", 0.5, 0.5, 0.1005]], "relaxed_in": "r²SCAN", "starting_structure": "a calculated one from the Open Quantum Materials Database"}, "ground_state": {"method": "r²SCAN", "program": "dft", "energy_above_hull_meV_per_atom": 80, "magnetic_order": "none"}, "notes_on_the_results": {"notes": ["The free electrons' plasma energy is 4.05 eV (4.9 along a, 3.4 along b and 3.7 along c). The plasmon is given for light polarised along a, where the crystal conducts best. That polarisation's ε₁ first rises through zero at 1.49 eV, but with an ε₂ of 7.9 that is too damped to count as a plasmon. The lowest zero that is sharp, or has little loss, is the plasmon at 17.84 eV.", "For light polarised along a, the ε₂ of the transitions between bands is already over 1 at 0.3 eV, the lowest energy that is looked at, so no onset is given. A clear window, in which it stays under 1 just above the plasmon, is looked for only where the plasmon lies under 5 eV.", "At 633 nm, by axis, ε is 6.4 + 12i along a, 2.0 + 10i along b and 1.2 + 21i along c. Depending on the polarisation, it reflects 39% along a, 40% along b and 54% along c, a contrast of 15 points.", "The absorption of a small sphere of it in water has no strong, clear peak between 0.5 and 5 eV, but rises to 55 μm² per μm³ by 5 eV. The sphere's plasmon needs ε₁ near −3.5 and a small ε₂.", "From 5.44 eV to 7.34 eV, ε₁ is negative for one polarisation and positive for another, and that is the widest of several such stretches. But to count as hyperbolic it has to be larger in size than ε₂ in both, and no such range is 0.05 eV wide. Within that stretch it comes nearest at 6.76 eV, where ε is 0.72 + 5.9i along a, −0.50 + 6.3i along b and −1.7 + 6.3i along c."]}, "run_times": {"this_property": ["r²SCAN single point with independent-particle optics (8 atoms, 560 k-points, 280-point k-mesh for the optics, 79 bands, k·p interpolation between the k-points): 75 s on 4 vCPUs (Intel Xeon)."]}}